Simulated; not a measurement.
{"film": "amorphous InGaZnO₄ of low density (5.53 g/cm³)", "defect": "an oxygen vacancy", "method": "Plane-wave PAW DFT in VASP 6.6.1, with the potentials In_d, Ga_d_GW, Zn, O and H, at 450 eV, in a periodic amorphous cell of about 72 metal atoms, made self-consistent at the one k-point (¼, ¼, ¼). Each run begins with a rough one in PBEsol, which in a charged cell gives a BRMIX warning, as it starts from neutral atoms. Every run is a single point at a structure that r²SCAN relaxed in our DFT code, in a cell that a learned potential had quenched. A defect's structure is a minimum from a search about one site. It needn't be the lowest there, nor its charge the stable one. The cell has one defect for about 100 O, and a uniform background cancels any charge. Its O are matched to the perfect film's by the least movement, which also names any vacant site, and a distance from the defect is from the nearest of that site and its H. r²SCAN and LAK are meta-GGAs, and HSE06 is a screened hybrid. A quadrupole coupling, as NMR sees it, is C_Q = eQV_zz/h, where V_zz is the largest principal value in size of the electric field gradient at the nucleus, with the atoms at rest and no spin. η is that tensor's asymmetry, from 0 to 1, and near 1 the sign of C_Q means little. Q is 2.85783 for ²H, −25.58 for ¹⁷O, 772 for ¹¹⁵In, 107 for ⁷¹Ga and 122 for ⁶⁷Zn, in mb (Pyykkö, Mol. Phys. 116, 1328, 2018), the last good to 8%. The cores are frozen, so their polarisation is left out. The atoms described are any H, any hydroxyl's O, the nearest metal to any H on metal and, where electrons are trapped, the nearby metal or pair of metals whose spheres gain most s electrons in r²SCAN. Beside an H, those must also match the metals that hold the electrons in our DFT code. If that leaves no O or no metal, the most changed one is added, which is that within 4 Å whose 1s level the defect moves most, up or down. In, Ga and Zn count as bonded to O within 2.65, 2.35 and 2.5 Å, and to H within 2.45, 2.2 and 2.25, and H to O within 1.3.", "film's_making": "The film is modelled by 8 cubic, periodic and stoichiometric cells of 168 atoms, with no surface and no hydrogen of their own. A learned potential cooled each from a melt, at 10 K/ps from 1,900 to 700 K, in a swollen box that it then released, which left it less dense, with wider voids. r²SCAN relaxed the cells to zero pressure, though a cube keeps a shear stress of about 1 GPa, and aged them: it put a vacancy (neutral, and +2) or a proton at each O, or a hydride beside each metal atom, relaxed, undid that and relaxed again, and kept any form that was over 0.04 eV lower with no O–O or metal–metal bond. A wider search can still find lower ones. A sputtered or ALD film isn't made so, and its structure may differ.", "known_errors": "Against PySCF's r²SCAN with all electrons in 11 small molecules, the gradients at In, Ga and Zn were on average 10 to 12% too small with the usual potentials, and 2 to 4% with semicore ones, which free the next s and p shells. With either they were about 4% too small at O, and 3% too large at H. In four cells of amorphous InGaZnO₄, semicore potentials raised In's by 10%, Ga's by 9% and Zn's by 4%. No value here is corrected for that. In five defects' cells with the usual potentials, a cutoff of 600 eV or four k-points moved an element's in r²SCAN by under 1% on average. No larger cell was tried, and no second code has repeated a film.", "lab_check": "Against seven measured couplings of Zn, Ga and O in crystalline oxides and hydroxides, r²SCAN's median miss was 20%, which misses our bar of 15%, LAK's 20% and HSE06's 18%. r²SCAN's were 20 to 26% too small at three Ga, 43% at the one Zn, and up to 17% too large at three O. With semicore potentials, which we tried afterwards, its median miss was 18%. We found none at In or H, or in a film.", "series": "Quadrupole couplings: oxygen vacancies in amorphous InGaZnO₄ of low density (5.53 g/cm³)", "cell": {"name": "cell 3, site 93", "atoms_with_no_defect": "In24 Ga24 Zn24 O96", "side_Å": 13.13, "film's_density_g/cm³": 5.53}, "charge": "+2", "metals_about_the_vacant_site_in_the_perfect_film": "In3", "atoms_within_4_Å_of_the_defect_or_described_below,_by_their_numbers_in_this_cell,_xyz_in_Å": "the vacant site: 0.00 0.00 0.00; In 21: -0.91 1.75 1.27; In 7: 1.79 1.55 -0.32; O 138: -2.40 0.68 0.09; O 112: -0.12 2.51 -0.67; O 155: 1.22 2.02 1.67; O 154: 1.53 -2.13 -1.30; In 8: -2.29 -0.49 -1.85; O 162: 3.26 -0.10 -0.06; O 120: 2.16 0.99 -2.29; O 104: 1.98 -2.21 1.58; O 149: -0.69 -0.73 -3.29; O 135: -1.18 0.92 3.12; Ga 42: 2.89 -1.96 0.00; In 12: 1.47 -1.01 -3.08; Zn 62: -0.58 -0.80 3.54; Zn 58: -1.13 2.67 -2.41; In 20: 0.28 -3.51 1.55; O 81: -1.45 -3.55 0.45; O 128: -2.67 1.38 -2.62", "about_this_form": ["The perfect film here is a lower form of the cell, to which the search for this defect led.", "The film doesn't go back once this defect is undone, so its changes include a lasting rearrangement."], "nuclei": [{"nucleus": "¹⁷O of atom 155", "is": "the most changed O within 4 Å", "neighbours_(and_how_many_O_each_metal_has)": "Ga at 1.88 Å (4 O), In at 2.12 Å (5 O), In at 2.18 Å (5 O)", "from_the_defect_Å": 2.89, "in_the_perfect_film": "Ga at 1.83 Å (4 O), In at 2.19 Å (6 O), In at 2.21 Å (6 O)", "moved_from_there_Å": 0.03, "in_the_perfect_film_in_r²SCAN": {"C_Q_MHz": -3.67, "η": 0.72}, "C_Q_MHz": {"r²SCAN": 4.21, "LAK": -4.04, "HSE06": 4.31}, "η": {"r²SCAN": 0.98, "LAK": 0.98, "HSE06": 0.97}}, {"nucleus": "¹¹⁵In of atom 21", "is": "the most changed metal within 4 Å", "neighbours": "O at 2.05, 2.07, 2.18, 2.19 and 2.23 Å; nearest metal In at 3.14 Å", "from_the_defect_Å": 2.35, "in_the_perfect_film": "O at 2.05, 2.13, 2.19, 2.21, 2.22 and 2.29 Å; nearest metal In at 2.94 Å", "moved_from_there_Å": 0.16, "in_the_perfect_film_in_r²SCAN": {"C_Q_MHz": 78, "η": 0.77}, "C_Q_MHz": {"r²SCAN": -159, "LAK": -158, "HSE06": -170}, "η": {"r²SCAN": 0.95, "LAK": 0.92, "HSE06": 0.94}}], "other_atoms_within_4_Å": {"columns": "the atom (and its neighbours), its distance from the defect in Å, C_Q in MHz in the perfect film in r²SCAN, the same here in r²SCAN, LAK and HSE06, and η here in r²SCAN", "rows": ["In 7 (5 O, was 6 O) 2.39 196 -238 -235 -254 0.56", "O 138 (In3Zn) 2.50 1.19 -1.71 1.68 -1.89 0.95", "O 112 (In3Zn) 2.60 2.98 2.78 2.63 2.91 0.74", "O 154 (InGa2) 2.93 4.75 4.68 4.34 4.89 0.31", "In 8 (4 O, was 5 O) 2.98 -374 -408 -402 -433 0.84", "O 162 (InGaZn2) 3.26 2.27 -2.12 -2.00 -2.27 0.51", "O 120 (In2Zn2) 3.30 -0.95 1.07 1.01 1.16 0.39", "O 104 (InGaZn) 3.36 -4.25 5.47 5.01 5.72 0.30", "O 149 (In3Ga) 3.44 -2.64 -2.95 -2.88 -3.05 0.63", "O 135 (In2Zn) 3.47 5.64 5.87 5.42 6.12 0.51", "Ga 42 (4 O) 3.49 -10.9 -15.3 -15.3 -15.9 0.25", "In 12 (6 O) 3.56 -201 -197 -196 -208 0.58", "Zn 62 (4 O) 3.67 -35.3 -29.9 -29.8 -31.7 0.87", "Zn 58 (4 O) 3.77 26.9 24.2 24.6 -25.4 1.00", "In 20 (5 O) 3.84 -223 175 172 183 0.81", "O 81 (In3) 3.86 4.55 4.58 4.13 4.90 0.86", "O 128 (InGaZn2, was InGa2Zn2) 3.99 1.83 1.88 -1.71 2.03 0.95"]}, "run_times": ["r²SCAN ground state, with core levels and field gradients, in VASP, 2 runs (167 to 168 atoms): 567 to 794 s each on 16 vCPUs (AMD EPYC, Intel Xeon).", "LAK ground state, with core levels and field gradients, in VASP (167 atoms): 897 s on 16 vCPUs (AMD EPYC).", "HSE06 ground state, with core levels and field gradients, in VASP (167 atoms): 3,303 s on 16 vCPUs (Intel Xeon)."]}